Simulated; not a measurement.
{"material": "amorphous Ti₀.₉Al₀.₁O₁.₉₅ on monolayer MoS₂", "family": "amorphous insulators on monolayer channels", "design": {"channel": "MoS2", "host": "Ti", "guest": "Al", "share": 0.1, "nitrogen": 0}, "what": "one periodic stack of amorphous Ti₀.₉Al₀.₁O₁.₉₅ and monolayer MoS₂, with two interfaces", "formula": "Al4Mo12Ti36H8O82S24", "method": "A stack is periodic, with one perfect trigonal prismatic sheet of 12 formula units between the two faces of a film of the insulator. The film was melted and quenched alone by the learned potential PET-MAD, with every mass set to 25 u, and four hydrogens on each face, which extra anions balance (two H₂O in an oxide). Restraints kept it within 21 Å, the anions apart, and each hydrogen on an anion near its face. That potential, with D3's dispersion, laid the sheet on the film and set the stack's height. Then r²SCAN+rVV10 relaxed its atoms for up to about eight steps at Γ, and r²SCAN at one other k-point lined up the sheet and the film's middle by the potentials at their atoms. The insulator's edges are medians over 6 cells of the glass alone, which PET-MAD quenched and r²SCAN relaxed. They are from PBE0 with 1/ε∞ of exact exchange, in one snapshot of PET-MAD's zero-point and 300 K vibrations. The sheet is cut from the 2H crystal, as r²SCAN+rVV10 relaxes that. Its edges are the free sheet's in HSE06, each moved as spin–orbit coupling moves r²SCAN's. The code is our DFT code, but for the crystal, the spin–orbit shifts and the glass's ε∞, which are VASP's.", "check_against_measurements": {"summary": "This method failed its check, against 20 barriers for holes by photoemission on MoS₂ and WS₂ of one or more layers. A change of insulator was 1.31 eV off (root mean square), where 0.5 was allowed and predicting no change gives 1.28. The values were 1.0 eV off, and the worst, one each of TiO₂ and ZnO, 2.5 eV. Three changes of channel on silica were 0.95 eV off, against 0.57. Six conduction edges by internal photoemission were from 0.4 eV too low to 1.4 eV too high. These figures are from before hydrogen was tethered to the anions in the melt. The channel's gap, which the barrier for electrons subtracts, is unchecked, as are the density, the permittivity and the bonds.", "properties": {}}, "caveats": ["The barriers rest on the dipoles of the film's faces, which the potential and the assumed amount of hydrogen set, and the standard errors leave that out. The potential feels no long-range field, and nothing keeps a film unpolarised. So a stack's barriers are for the film's middle, between faces whose own can differ by 2 eV. An insulator that is grown on a sheet may meet it quite differently, and its screening of the sheet's gap isn't included.", "A stack has a gap if r²SCAN gives it over 0.3 eV at its one k-point. The others are averaged in, and the mean is unsound if they are the majority.", "By our own rule, a cell is partly crystallised if its cations' strongest Bragg peak is over half a perfect crystal's. Glassy ones have 0.15 to 0.4 of it, and some lie between.", "The hybrid's gaps of these glasses can miss those of real films by about 2 eV either way. Silica's is 9.9 eV against a measured 8.9 (Afanas'ev and Stesmans, 2000).", "The quick quench leaves defects in some films, such as molecules of water, or silicon with under four anions."], "against_photoemission": "This very pair wasn't compared. In the check's TiO₂ on monolayer MoS₂, the barrier for holes is within 0.1 eV of one group's measured value. In the check's TiO₂ on multilayer MoS₂, the barrier for holes is 2.49 eV above one group's measured value. Those two groups' measurements conflict by about 2.5 eV, once the calculated change with thickness is allowed for. This design may miss by another amount.", "this_stack": {"electron_barrier_ev": 0.325, "hole_barrier_ev": 2.337, "r2scan_gap_at_one_k_point_ev": 1.46}, "mean_of_all_stacks": {"electron_barrier_ev": 0.378, "hole_barrier_ev": 2.288, "percent_with_a_gap": 100.0}, "partly_crystallised": false, "strongest_bragg_peak_of_the_cations": 0.267, "closest_pair_across_without_hydrogen": {"atoms": "S–O", "angstrom": 2.71}, "hydrogens_on_no_anion": 0, "quench_ps": 14.4, "structure_from_learned_potential": {"lattice_angstrom": [[11.0, 0.0, 0.0], [-5.5, 9.526, 0.0], [0.0, 0.0, 24.39]], "sites_fractional": [["Mo", 0.1612, 0.6678, 0.0671], ["S", 0.829, 0.3359, 0.0037], ["S", 0.8263, 0.3335, 0.1312], ["Mo", 0.3268, 0.9997, 0.0652], ["S", 0.9938, 0.6678, 0.0038], ["S", 0.9955, 0.6687, 0.1313], ["Mo", 0.161, 0.1682, 0.0675], ["S", 0.8275, 0.8373, 0.0055], ["S", 0.8276, 0.8346, 0.1318], ["Mo", 0.3275, 0.5012, 0.0675], ["S", 0.9937, 0.1683, 0.0045], ["S", 0.9954, 0.1695, 0.1319], ["Mo", 0.4938, 0.8339, 0.067], ["S", 0.1605, 0.5006, 0.0038], ["S", 0.1612, 0.5023, 0.1312], ["Mo", 0.494, 0.3345, 0.0667], ["S", 0.1588, 0.0012, 0.003], ["S", 0.1624, 0.0011, 0.1302], ["Mo", 0.6607, 0.6679, 0.0681], ["S", 0.3271, 0.3347, 0.0035], ["S", 0.3283, 0.3347, 0.1311], ["Mo", 0.8272, 0.0022, 0.0686], ["S", 0.4951, 0.6674, 0.0038], ["S", 0.4935, 0.6685, 0.1313], ["Mo", 0.6605, 0.1674, 0.0665], ["S", 0.3275, 0.8321, 0.0026], ["S", 0.3277, 0.8355, 0.1301], ["Mo", 0.8284, 0.5015, 0.068], ["S", 0.4949, 0.1689, 0.002], ["S", 0.4913, 0.1654, 0.1281], ["Mo", 0.9941, 0.8346, 0.0675], ["S", 0.6632, 0.5028, 0.0047], ["S", 0.6603, 0.4999, 0.1316], ["Mo", 0.9945, 0.3351, 0.0679], ["S", 0.6614, 0.0003, 0.0036], ["S", 0.6582, 0.0012, 0.1312], ["O", 0.6992, 0.7094, 0.3007], ["O", 0.6284, 0.3006, 0.6559], ["O", 0.8105, 0.9466, 0.5192], ["Ti", 0.679, 0.0595, 0.3495], ["Ti", 0.4891, 0.9354, 0.5722], ["Ti", 0.6756, 0.5731, 0.8569], ["O", 0.0756, 0.7952, 0.4227], ["O", 0.2498, 0.0044, 0.3395], ["Al", 0.9, 0.5248, 0.7827], ["Ti", 0.2131, 0.6014, 0.3671], ["Ti", 0.7905, 0.0309, 0.5872], ["O", 0.5193, 0.4385, 0.8925], ["O", 0.7803, 0.506, 0.8337], ["Ti", 0.8064, 0.8908, 0.3149], ["Ti", 0.1238, 0.0449, 0.2991], ["Ti", 0.3753, 0.6293, 0.558], ["O", 0.4888, 0.3135, 0.3286], ["O", 0.8696, 0.953, 0.6265], ["O", 0.4476, 0.0664, 0.588], ["O", 0.388, 0.2617, 0.637], ["O", 0.6214, 0.6478, 0.8006], ["O", 0.7413, 0.8549, 0.7238], ["O", 0.9012, 0.217, 0.4672], ["O", 0.8873, 0.2185, 0.5895], ["O", 0.1453, 0.2481, 0.532], ["O", 0.4109, 0.8068, 0.5058], ["Ti", 0.1106, 0.1288, 0.7157], ["O", 0.8416, 0.3258, 0.7782], ["O", 0.6129, 0.0222, 0.4263], ["Ti", 0.5905, 0.6428, 0.7291], ["O", 0.0638, 0.5177, 0.7957], ["Ti", 0.0032, 0.7757, 0.4989], ["O", 0.7449, 0.4151, 0.2945], ["O", 0.5984, 0.8494, 0.3449], ["Ti", 0.4586, 0.5109, 0.4441], ["O", 0.5617, 0.7001, 0.5626], ["O", 0.5087, 0.4493, 0.7232], ["O", 0.0031, 0.7116, 0.772], ["Ti", 0.1143, 0.7507, 0.6198], ["O", 0.5443, 0.5462, 0.3739], ["O", 0.9505, 0.953, 0.2529], ["Ti", 0.6245, 0.9194, 0.7081], ["O", 0.49, 0.5188, 0.271], ["O", 0.592, 0.7517, 0.4554], ["O", 0.3095, 0.4806, 0.6074], ["O", 0.0313, 0.5542, 0.3492], ["O", 0.1129, 0.5836, 0.6381], ["O", 0.0258, 0.9367, 0.7171], ["O", 0.7128, 0.6587, 0.6709], ["Ti", 0.1511, 0.8462, 0.7403], ["Ti", 0.7646, 0.5283, 0.6479], ["Ti", 0.7219, 0.1903, 0.4719], ["O", 0.5496, 0.1982, 0.7524], ["O", 0.3169, 0.0547, 0.4494], ["Ti", 0.4913, 0.655, 0.3294], ["Ti", 0.6346, 0.4955, 0.3174], ["Ti", 0.7392, 0.2731, 0.7148], ["O", 0.1271, 0.2018, 0.647], ["O", 0.1336, 0.7947, 0.5462], ["O", 0.9616, 0.8775, 0.3416], ["O", 0.3887, 0.6268, 0.4002], ["Ti", 0.4669, 0.0383, 0.7978], ["Ti", 0.4272, 0.1508, 0.2952], ["O", 0.0683, 0.982, 0.4955], ["O", 0.2847, 0.1812, 0.7386], ["O", 0.3517, 0.7503, 0.6064], ["Ti", 0.6995, 0.7387, 0.5121], ["Ti", 0.0074, 0.2241, 0.3759], ["O", 0.2409, 0.7291, 0.7309], ["O", 0.5412, 0.2035, 0.2359], ["O", 0.7875, 0.7189, 0.9025], ["O", 0.2139, 0.8903, 0.664], ["O", 0.6496, 0.0481, 0.5327], ["O", 0.2033, 0.4658, 0.7183], ["O", 0.794, 0.5715, 0.3703], ["O", 0.2643, 0.1254, 0.2528], ["O", 0.7308, 0.1087, 0.7048], ["O", 0.8058, 0.4873, 0.7161], ["O", 0.7556, 0.0202, 0.2782], ["Ti", 0.2523, 0.1598, 0.4776], ["O", 0.7402, 0.3127, 0.4169], ["Ti", 0.0255, 0.3587, 0.7469], ["O", 0.2785, 0.9541, 0.7926], ["O", 0.8533, 0.0225, 0.3832], ["O", 0.9342, 0.3507, 0.6812], ["O", 0.6582, 0.295, 0.5211], ["Al", 0.9144, 0.7423, 0.39], ["Ti", 0.2586, 0.2962, 0.5963], ["O", 0.8381, 0.7095, 0.544], ["Ti", 0.2805, 0.6335, 0.6842], ["Ti", 0.4588, 0.276, 0.7076], ["O", 0.3084, 0.6108, 0.3059], ["O", 0.6144, 0.941, 0.6271], ["Ti", 0.9268, 0.9996, 0.4589], ["Ti", 0.7498, 0.4954, 0.5213], ["O", 0.3179, 0.5118, 0.4944], ["Ti", 0.4805, 0.8229, 0.4373], ["O", 0.6298, 0.4647, 0.5872], ["O", 0.9053, 0.579, 0.48], ["O", 0.1218, 0.4131, 0.4058], ["O", 0.8643, 0.4842, 0.5898], ["Al", 0.87, 0.8335, 0.6748], ["Ti", 0.9734, 0.4086, 0.6046], ["Al", 0.2469, 0.9177, 0.4012], ["O", 0.0985, 0.1914, 0.3216], ["O", 0.9436, 0.7207, 0.646], ["O", 0.5222, 0.0946, 0.8679], ["Ti", 0.8431, 0.423, 0.356], ["O", 0.0749, 0.455, 0.5366], ["O", 0.3658, 0.2416, 0.5402], ["O", 0.8585, 0.2451, 0.343], ["O", 0.4762, 0.7086, 0.7021], ["O", 0.028, 0.1982, 0.7605], ["O", 0.8495, 0.8044, 0.4443], ["O", 0.6202, 0.5412, 0.4845], ["O", 0.3114, 0.7983, 0.3945], ["Ti", 0.1099, 0.3605, 0.4869], ["O", 0.5397, 0.0774, 0.3275], ["Ti", 0.5199, 0.2598, 0.5836], ["O", 0.0912, 0.1665, 0.433], ["O", 0.5282, 0.9299, 0.7687], ["O", 0.3592, 0.3285, 0.4377], ["H", 0.6385, 0.2709, 0.2444], ["H", 0.9388, 0.9829, 0.217], ["H", 0.4003, 0.4337, 0.2672], ["H", 0.8286, 0.103, 0.2605], ["H", 0.1497, 0.6039, 0.7859], ["H", 0.4863, 0.3394, 0.8916], ["H", 0.8841, 0.7808, 0.893], ["H", 0.6185, 0.1429, 0.8797]]}, "structure_after_r2scan": {"lattice_angstrom": [[11.0, 0.0, 0.0], [-5.5, 9.526, 0.0], [0.0, 0.0, 24.39]], "sites_fractional": [["Mo", 0.1116, 0.6568, 0.0728], ["S", 0.7792, 0.3242, 0.0089], ["S", 0.777, 0.3227, 0.137], ["Mo", 0.2775, 0.9894, 0.0708], ["S", 0.9445, 0.6569, 0.009], ["S", 0.9452, 0.6571, 0.1371], ["Mo", 0.1122, 0.1573, 0.0731], ["S", 0.7775, 0.8258, 0.0104], ["S", 0.7782, 0.8232, 0.1379], ["Mo", 0.2784, 0.4904, 0.0732], ["S", 0.9445, 0.1569, 0.0099], ["S", 0.9462, 0.1574, 0.1381], ["Mo", 0.4452, 0.8236, 0.0728], ["S", 0.1114, 0.4896, 0.0091], ["S", 0.1122, 0.4913, 0.1373], ["Mo", 0.4447, 0.3236, 0.0725], ["S", 0.1094, 0.9902, 0.0081], ["S", 0.1132, 0.9897, 0.1359], ["Mo", 0.6117, 0.6569, 0.0737], ["S", 0.278, 0.324, 0.0088], ["S", 0.2793, 0.3241, 0.1371], ["Mo", 0.778, 0.9909, 0.0743], ["S", 0.4459, 0.6566, 0.0091], ["S", 0.4447, 0.6575, 0.1373], ["Mo", 0.6109, 0.1571, 0.0724], ["S", 0.2784, 0.8217, 0.008], ["S", 0.2784, 0.8248, 0.1362], ["Mo", 0.7782, 0.4902, 0.0731], ["S", 0.4455, 0.1582, 0.0073], ["S", 0.4409, 0.1539, 0.1343], ["Mo", 0.9444, 0.8236, 0.0731], ["S", 0.6119, 0.4911, 0.0096], ["S", 0.6112, 0.4887, 0.1374], ["Mo", 0.9451, 0.324, 0.0736], ["S", 0.6127, 0.9905, 0.009], ["S", 0.6099, 0.9911, 0.1373], ["O", 0.7139, 0.7177, 0.3011], ["O", 0.6416, 0.3048, 0.6535], ["O", 0.8266, 0.9494, 0.5183], ["Ti", 0.692, 0.0645, 0.3486], ["Ti", 0.5036, 0.9354, 0.5705], ["Ti", 0.6675, 0.5482, 0.8562], ["O", 0.0903, 0.7997, 0.4196], ["O", 0.2667, 0.0121, 0.338], ["Al", 0.915, 0.5306, 0.7798], ["Ti", 0.2297, 0.6066, 0.3652], ["Ti", 0.8035, 0.0343, 0.5865], ["O", 0.5175, 0.3874, 0.8813], ["O", 0.7969, 0.518, 0.8298], ["Ti", 0.8248, 0.9015, 0.3126], ["Ti", 0.1415, 0.0526, 0.2973], ["Ti", 0.3917, 0.631, 0.5563], ["O", 0.5058, 0.3191, 0.3268], ["O", 0.8801, 0.956, 0.6271], ["O", 0.4633, 0.0681, 0.5856], ["O", 0.4007, 0.2611, 0.6348], ["O", 0.6192, 0.6384, 0.8025], ["O", 0.7546, 0.8579, 0.7259], ["O", 0.9173, 0.2171, 0.4651], ["O", 0.9001, 0.2227, 0.5869], ["O", 0.1605, 0.2502, 0.5292], ["O", 0.4273, 0.8098, 0.5036], ["Ti", 0.1228, 0.1327, 0.7134], ["O", 0.8564, 0.331, 0.7757], ["O", 0.6295, 0.0259, 0.4256], ["Ti", 0.603, 0.6464, 0.7309], ["O", 0.0783, 0.5238, 0.7931], ["Ti", 0.0186, 0.7783, 0.4962], ["O", 0.7626, 0.4206, 0.2929], ["O", 0.6066, 0.8538, 0.3455], ["Ti", 0.474, 0.5139, 0.4416], ["O", 0.5791, 0.7067, 0.5607], ["O", 0.5216, 0.4526, 0.7202], ["O", 0.0198, 0.7161, 0.7665], ["Ti", 0.1214, 0.7511, 0.6177], ["O", 0.5603, 0.5518, 0.3721], ["O", 0.9661, 0.9742, 0.2514], ["Ti", 0.6402, 0.9253, 0.7089], ["O", 0.5088, 0.5255, 0.2692], ["O", 0.6064, 0.7532, 0.453], ["O", 0.3277, 0.4819, 0.6052], ["O", 0.0468, 0.5562, 0.348], ["O", 0.1287, 0.5886, 0.6366], ["O", 0.0397, 0.9409, 0.7153], ["O", 0.726, 0.6621, 0.6723], ["Ti", 0.1687, 0.8539, 0.7374], ["Ti", 0.7755, 0.5328, 0.6459], ["Ti", 0.7385, 0.193, 0.4713], ["O", 0.5631, 0.2005, 0.749], ["O", 0.3326, 0.0563, 0.448], ["Ti", 0.5085, 0.661, 0.3275], ["Ti", 0.6511, 0.5007, 0.3156], ["Ti", 0.7528, 0.2767, 0.7129], ["O", 0.1398, 0.2061, 0.6445], ["O", 0.1469, 0.7959, 0.5444], ["O", 0.9783, 0.8792, 0.336], ["O", 0.4021, 0.629, 0.3987], ["Ti", 0.4841, 0.0486, 0.7985], ["Ti", 0.4436, 0.1574, 0.2919], ["O", 0.0832, 0.9852, 0.4939], ["O", 0.2963, 0.183, 0.7363], ["O", 0.3681, 0.7506, 0.6048], ["Ti", 0.7146, 0.7427, 0.5095], ["Ti", 0.0247, 0.2299, 0.3738], ["O", 0.2607, 0.7394, 0.7287], ["O", 0.563, 0.2133, 0.2345], ["O", 0.7496, 0.6777, 0.9109], ["O", 0.2247, 0.8937, 0.6603], ["O", 0.6648, 0.0485, 0.5314], ["O", 0.219, 0.4723, 0.7162], ["O", 0.8093, 0.5754, 0.3692], ["O", 0.2815, 0.1298, 0.2505], ["O", 0.749, 0.1137, 0.7017], ["O", 0.8194, 0.4884, 0.7135], ["O", 0.7646, 0.0238, 0.2768], ["Ti", 0.2673, 0.162, 0.4757], ["O", 0.7554, 0.3138, 0.4161], ["Ti", 0.0414, 0.3643, 0.7446], ["O", 0.2973, 0.9618, 0.79], ["O", 0.8701, 0.0256, 0.38], ["O", 0.9505, 0.355, 0.6791], ["O", 0.6755, 0.298, 0.5208], ["Al", 0.9296, 0.7483, 0.3866], ["Ti", 0.2725, 0.2967, 0.5939], ["O", 0.8541, 0.7133, 0.541], ["Ti", 0.298, 0.6414, 0.6826], ["Ti", 0.4706, 0.2788, 0.7059], ["O", 0.3249, 0.6163, 0.3043], ["O", 0.627, 0.943, 0.6265], ["Ti", 0.9428, 0.0052, 0.4577], ["Ti", 0.7643, 0.4984, 0.5191], ["O", 0.3343, 0.5153, 0.4926], ["Ti", 0.4956, 0.826, 0.4343], ["O", 0.6448, 0.4693, 0.5849], ["O", 0.9205, 0.5815, 0.4779], ["O", 0.1379, 0.4159, 0.4046], ["O", 0.8822, 0.4912, 0.5884], ["Al", 0.8819, 0.8364, 0.675], ["Ti", 0.9891, 0.4135, 0.6031], ["Al", 0.2623, 0.9225, 0.3987], ["O", 0.1208, 0.201, 0.3206], ["O", 0.9525, 0.725, 0.6434], ["O", 0.5314, 0.1247, 0.8672], ["Ti", 0.8586, 0.427, 0.3549], ["O", 0.0913, 0.4597, 0.535], ["O", 0.3801, 0.2425, 0.5383], ["O", 0.8739, 0.2486, 0.3418], ["O", 0.4921, 0.7155, 0.7025], ["O", 0.0414, 0.2024, 0.7584], ["O", 0.866, 0.8103, 0.4413], ["O", 0.6357, 0.5442, 0.4822], ["O", 0.3267, 0.8029, 0.392], ["Ti", 0.1274, 0.3657, 0.4852], ["O", 0.5543, 0.0842, 0.3266], ["Ti", 0.5347, 0.2606, 0.5826], ["O", 0.1062, 0.1674, 0.4303], ["O", 0.5497, 0.9417, 0.7709], ["O", 0.3733, 0.331, 0.4357], ["H", 0.6586, 0.2843, 0.245], ["H", 0.9565, 0.0245, 0.2206], ["H", 0.4199, 0.441, 0.2625], ["H", 0.8283, 0.1071, 0.2566], ["H", 0.1653, 0.6101, 0.7848], ["H", 0.5047, 0.2933, 0.8819], ["H", 0.8447, 0.7532, 0.9068], ["H", 0.601, 0.1213, 0.8901]]}, "definitions": "The barrier for holes is the channel's valence edge less the insulator's, and that for electrons is the insulator's conduction edge less the channel's. By our own rule, the glass's valence edge passes over one filled level for every 20 anions, which in oxides usually puts it 0.2 to 0.7 eV under the highest, and with nitrogen can put it further. Its conduction edge passes over up to as many empty levels that are spread over fewer than ten atoms.", "run_times": ["r²SCAN and HSE06 on the channel in our DFT code, 2 runs (3 to 12 atoms): 8 to 30 s each on 16 vCPUs (AMD EPYC, Intel Xeon).", "melt, quench and vibrations of the glass with PET-MAD, 6 runs (106 atoms): 2,330 to 3,290 s each on 4 vCPUs (AMD EPYC).", "r²SCAN relaxation of the glass in our DFT code, 6 runs (106 atoms): 191 to 702 s each on 16 vCPUs (AMD EPYC, Intel Xeon).", "levels of the glass in our DFT code, once with HSE06 and twice with dielectric-dependent PBE0, 6 runs (106 atoms): 245 to 395 s each on 16 vCPUs (AMD EPYC).", "melt and quench of the film with PET-MAD, 16 runs (130 atoms): 1,498 to 1,637 s each on 4 vCPUs (AMD EPYC).", "relaxation of the sheet on the film with PET-MAD and D3, 16 runs (166 atoms): 417 to 901 s each on 4 vCPUs (AMD EPYC).", "r²SCAN+rVV10 relaxation of the stack in our DFT code, 16 runs (166 atoms): 62 to 197 s each on 16 vCPUs (AMD EPYC, Intel Xeon)."]}